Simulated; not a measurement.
{"formula": "ZnAu2F8", "space_group": "P2_1/c", "property": "point defect", "of": {"defect": "interstitial Au"}, "method": {"name": "r²SCAN supercell at one k-point, searched from several starting structures in PBEsol, relaxed in VASP, given its energies by single points in our DFT code, corrected for its size, and set against HSE06's band edges", "program": "VASP 6.6.1 for the supercells' structures, with our DFT code for their energies, our DFT code for the band edges and the permittivity, our DFT code for the search for higher spins, and pydefect 0.10.1 for the correction", "known_error": "This sort of defect wasn't checked systematically, but donors' levels deeper than 0.1 eV were 0.4 eV from measured ones on average, and anion vacancies' 0.6 eV; formation energies were 0.5 eV off for Schottky and Frenkel pairs, nearly all in halides, and a like calculation of neutral oxygen vacancies was 0.8 eV off. All those tests but the oxygen vacancies' had VASP's energies for the supercells, and not our DFT code's. For those energies the cells weren't relaxed again in our DFT code, which would usually change the energies only slightly. A capture's relaxation and emission peak are more sensitive to that."}, "notes": ["Charges from +3 to −1 were calculated, in a supercell of 88 atoms whose images lie 11.0 Å apart. There, at one mean-value k-point, away from Γ, VASP relaxed 14 defect structures with PBEsol, and then, with r²SCAN, the best at each charge that the defect held. A relaxation stops, often at its first step in the second functional, once it is predicted to gain under 4 meV more in the first or 8 meV in the second, and that gain is counted. One that runs out of steps may have up to 50 meV left. The size correction (after Kumagai and Oba) uses a static permittivity of 4.1 to 6.7 by axis.", "Where Au has a partly filled d or f shell, its levels are less sure, since r²SCAN misplaces such a shell.", "The remaining notes are on the crystal's structure and ground state.", "In our tests on compounds of Rh, Ir, Pd, Pt or Au with oxygen or a halogen, the gap in r²SCAN was typically 30 to 50% narrower than HSE06's, which may itself be too wide."], "caution": "Some of these results are doubtful; see the notes after them.", "values": {"host_band_gap_eV": 3.92, "stable_charges": [2, 1, 0, -1], "further_charges_may_be_stable": true, "transition_levels": [{"charges": "+2/+1", "above_valence_band_eV": 0.8, "below_conduction_band_eV": 3.12}, {"charges": "+1/0", "above_valence_band_eV": 2.88, "below_conduction_band_eV": 1.04}, {"charges": "0/-1", "above_valence_band_eV": 3.29, "below_conduction_band_eV": 0.63}], "formation_energy_with_fermi_level_at_valence_band_top_eV": {"+2": -0.98, "+1": -0.18, "0": 2.69, "-1": 5.98}, "formation_energy_with_fermi_level_in_mid_gap_eV": 1.77, "growth_for_these_energies": {"favours_the_defect": "most", "chemical_potentials_from_elements_at_0_K_eV": {"Au": 0.0}, "in_equilibrium_with": ["elemental Au"]}, "opposite_growth": {"chemical_potentials_from_elements_at_0_K_eV": {"Au": -1.54}, "in_equilibrium_with": ["F₂ gas at 1000 K and 1 bar", "solid ZnF₂ from the Materials Project"], "adds_to_formation_energy_eV": 1.54}, "unpaired_electrons": {"+2": 1, "+1": 0, "0": 1, "-1": 2}, "capture_of_a_carrier": {"charge_before": 0, "captures": "hole", "zero_phonon_line_eV": 2.88, "relaxation_energy_eV": 0.51, "mean_phonon_energy_meV": 58, "huang_rhys_factor": null, "classical_barrier_to_nonradiative_capture_eV": null, "emission_peak_if_radiative_eV": 2.37, "emission_width_at_300_K_eV": 0.45}}, "structure": {"cell": {"a": 5.517, "b": 5.509, "c": 10.777, "beta": 109.73}, "sites": [["Zn", "2a", 0, 0, 0], ["Au", "4e", 0.3673, 0.2057, 0.3367], ["F", "4e", 0.0674, 0.1004, 0.1914], ["F", "4e", 0.1657, 0.2052, 0.4561], ["F", "4e", 0.329, 0.6902, 0.5199], ["F", "4e", 0.4357, 0.7006, 0.2783]], "relaxed_in": "r²SCAN", "starting_structure": "a measured one from the Crystallography Open Database"}, "ground_state": {"method": "r²SCAN", "program": "our DFT code", "energy_above_hull_meV_per_atom": 0, "magnetic_order": "none"}, "notes_on_the_results": {"notes": ["Aligned by the mean electrostatic potential, HSE06's valence-band top lies 1.06 eV below r²SCAN's, and its conduction-band bottom 0.64 eV above r²SCAN's, whose gap is 2.21 eV with the supercell's settings. These values leave out spin–orbit coupling, which narrows the ground state's gap by 0.09 eV. Unless it is said below, a deep level stays put while those edges move, so its depth changes by that edge's shift.", "The formation energies and levels are from single points in our DFT code with r²SCAN, at the same k-point, on the structures that VASP relaxed: the perfect cell's and the defect's at charges of +3, +2, +1, 0 and −1. The elements' energies are our DFT code's too, as the chemical potentials are. The structures, the spins, the orbitals that decide which states count and the relaxation that follows a capture are VASP's. So are r²SCAN's own gap and band edges above, and the energy by which the perfect crystal traps a carrier, which therefore compares only roughly with the energies here.", "At a charge of +2, with one unpaired electron and 64% of the atoms' spin on one Au, it has 5 F at 2.09 to 2.50 Å, and one Zn atom has moved 0.8 Å away from it. At a charge of +1, it has 6 F at 2.30 to 2.72 Å and 1 Au at 2.78 Å. At a charge of 0, with one unpaired electron and 46% of the atoms' spin on two Au, it has 6 F at 2.31 to 2.71 Å and 1 Au at 2.74 Å. At a charge of −1, with two unpaired electrons and 50% of the atoms' spin on two Au, it has 7 F at 2.36 to 2.86 Å and 1 Au at 2.69 Å.", "Where a closed shell's last filled and first empty orbitals lay close in energy and were at least partly localised, our DFT code relaxed it in r²SCAN both without spin and as a triplet. For the charge of +3, where they lay 0.03 eV apart, the triplet puts a hole into the valence band, and so isn't counted as a state of the defect; its total energy is 0.13 eV lower than the closed shell's. With the true, wider gap the defect might hold such a triplet, so the spin at +3 is unsure in r²SCAN. No state with opposed spins and no net moment was sought.", "At a charge of 0 the defect can capture a hole from the valence-band top, which frees 2.88 eV. The atoms then move, by 2.2 amu^½ Å in mass-weighted distance, and give 0.51 eV to phonons, so the emission peaks at 2.37 eV. Of that relaxation, 0.25 eV is the correction for the cell's size, mostly for the ions' polarisation beyond it. The motion and its forces are only those within the cell. By the forces that set off that motion, the phonons' mean energy is 58 meV. That makes the band 0.40 eV wide at half its height in the cold, and 0.45 eV at 300 K. The classical barrier to capture and the Huang–Rhys factor are too sensitive to the small forces that were left on the initial structure to be given. Any error in HSE06's gap passes into these energies. Stiff modes rule the phonons' mean energy, so a Huang–Rhys factor made from it would be a lower bound. This isn't the light of a transition within Au's own d or f shells, which wasn't calculated. The hole is taken from its band's edge, though by this method it first traps itself in this crystal, by 0.55 eV, which would lower the zero-phonon line by as much. In our tests in GaN, this method's emission peaks were 0.15 to 0.9 eV too low.", "This method gives each carrier all of its band edge's move from r²SCAN to HSE06, or none of it, though a carrier may really take a part. Carriers that several atoms near the defect share are given none, which may leave the calculated state too low at a charge of +3 and +2. So the energy at a charge of +3 turns on that, and isn't settled.", "These numbers aren't settled, and are only for information. With the Fermi level at the valence-band top, the formation energy came out at −0.61 eV at a charge of +3.", "F₂ is taken as no richer than at 1000 K and 1 bar, and all else is at 0 K. With the Fermi level less than 0.49 eV above the valence-band top its energy is below zero, so it would form until it had pushed the Fermi level back.", "The size correction reaches 1.8 eV, so the energy at a charge of +2 is less sure. The level (+2/+1) lies inside r²SCAN's own valence band, and would leave the gap if it moved with that edge to HSE06's. The level (0/−1) lies inside r²SCAN's own conduction band, and would leave the gap if it moved with that edge to HSE06's. By this method, the last electron at a charge of −1 is bound hardly more deeply, if at all, than one that traps itself in the perfect crystal, which gains 0.80 eV with its self-interaction avoided. So it may belong or pass to the host, and that charge may not be stable. Each charge's spin was chosen at a k-point that splits degenerate levels, and in PBEsol unless another came close there or a triplet was run as above, so a higher one may be the true one. Only its likeliest places were calculated, so a lower one may have been missed. Only the nearest neighbours are listed, so longer bonds may be left out. HSE06 often makes so wide a gap too narrow, by a few tenths of an eV or, in the widest, by over 2 eV, so levels may lie further from one edge or both than is given, and one just inside the true gap may be missed. The edges' error also passes into the formation energies of charged states, and of those with a shallow or localised carrier.", "The remaining notes are on the crystal's structure and ground state.", "Learned potentials relaxed some other structures of this formula and put them higher, and DFT didn't calculate them, so one may still be lower."]}, "run_times": {"this_property": ["Our DFT code, r²SCAN single point (22 atoms, 36 k-points): 16 s on 4 vCPUs (AMD EPYC).", "Our DFT code, HSE06 single point with band energies (22 atoms, 32 k-points, bands at 1 k-point): 2.0 min on 16 vCPUs (AMD EPYC).", "Our DFT code, r²SCAN single point with band energies (22 atoms, 72 k-points, bands at 4 k-points): 27 s on 4 vCPUs (AMD EPYC).", "Our DFT code, r²SCAN DFPT Γ-point phonons, permittivity and Born charges with their ground state (22 atoms, 48 k-points, further k-points of its own for the field's response): 1.8 min on 16 vCPUs (AMD EPYC).", "pydefect, finite-size charge corrections, 20 runs: 2 to 3 s each on 4 vCPUs, summing to 49 s.", "Our DFT code, r²SCAN relaxation of a supercell's atoms, to compare its spins, 2 runs (89 atoms, 1 k-point): 8.7 min (7 steps) and 14 min (spin-polarised, 4 steps) on 4 vCPUs (Intel Xeon).", "Our DFT code, r²SCAN single point, 6 runs (1 k-point): from 84 s (88 atoms) to 6.2 min (89 atoms, spin-polarised) on 4 vCPUs (Intel Xeon), summing to 19 min.", "Its runs, timed or not, include those on the perfect crystal, and any on an element, but not those behind its hull of competing phases."]}}